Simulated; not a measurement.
{"material": "amorphous Mg₀.₇Hf₀.₃O₁.₃ on 4H-SiC", "family": "amorphous insulators on GaN and silicon carbide", "design": {"channel": "4H-SiC", "host": "Mg", "guest": "Hf", "share": 0.3, "nitrogen": 0}, "what": "one cell of amorphous Mg₀.₇Hf₀.₃O₁.₃", "formula": "Hf15Mg35O65", "method": "Quenched from the melt with the learned potential PET-MAD, which also gave the vibrations, and relaxed with its cell in r²SCAN (our DFT code). The gap with vibrations is from one snapshot, so its difference from the gap at rest is noisy. A gap is at Γ. It passes over one filled level for every 20 anions, and up to as many empty ones that are spread over fewer than ten atoms. The optical permittivity is from r²SCAN in VASP.", "check_against_measurements": {"summary": "Barriers for holes were compared with 18 photoemission values from three groups, mostly of simple oxides on GaN. A change of insulator within one group's values was 0.63 eV off, against 1.03 eV for predicting no change, but among the metal oxides alone it was hardly better than predicting no change. Barriers for electrons failed the same check (1.6 eV off, no better than no change), and oxynitrides, the interface's own dipole and the other properties are unchecked.", "properties": {"barrier for holes": {"bar": "missed, with an error in a change of 0.63 eV, where 0.5 was allowed and predicting no change gives 1.03", "least_change_taken_as_resolved": "0.65 eV"}}, "failed": {"barrier for electrons": "an error in a change of 1.63 eV, against a bar of 0.50 and 1.60 for predicting no change"}}, "known_limit": "Against 12 measured cases on GaN and SiC, ten of this method's conduction edges were within about 0.8 eV, as often high as low. MgO's was about 3 eV too low, and that of an oxide of Al and Ti 1.5 eV too high. So a change in the barrier for electrons between insulators was no better than predicting none.", "caveats": ["By our own rule, a cell is partly crystallised if its cations' strongest Bragg peak is over half a perfect crystal's. Glassy ones have 0.15 to 0.4 of it, and some lie between.", "The hybrid's gaps of these glasses can miss those of real films by about 2 eV either way. Silica's is 9.9 eV against a measured 8.9 (Afanas'ev and Stesmans, 2000), and MgO's barriers on GaN are 2.3 eV for holes and 0.1 for electrons, against a measured 1.2 and 2.8 (Supardan and colleagues, 2019)."], "quench_ps": 14.7, "partly_crystallised": false, "density_g_cm3": 5.492, "optical_permittivity_zz": 3.327, "gap_ev": {"r2scan": 4.162, "hse06": 5.146, "dielectric_dependent_pbe0": 6.357, "dielectric_dependent_pbe0_with_vibrations": 5.943}, "cations": {"Hf": {"anions_around": 6.133, "median_bond_angstrom": 2.096}, "Mg": {"anions_around": 4.914, "median_bond_angstrom": 2.045}}, "largest_force_left_ev_angstrom": 0.025, "structure_from_learned_potential": {"lattice_angstrom": [[11.152, 0.0, 0.0], [0.0, 11.152, 0.0], [0.0, 0.0, 11.152]], "sites_fractional": [["O", 0.8971, 0.9449, 0.8317], ["Mg", 0.7449, 0.1526, 0.1225], ["Mg", 0.3793, 0.3589, 0.3983], ["O", 0.6457, 0.6488, 0.4232], ["Mg", 0.28, 0.4312, 0.9082], ["O", 0.3963, 0.8236, 0.7635], ["Mg", 0.9563, 0.0127, 0.1622], ["Mg", 0.3326, 0.0647, 0.5347], ["O", 0.6766, 0.7001, 0.1555], ["O", 0.3567, 0.6332, 0.2449], ["O", 0.2894, 0.6359, 0.6127], ["O", 0.5385, 0.8646, 0.2458], ["O", 0.3331, 0.299, 0.8023], ["O", 0.2831, 0.8979, 0.5568], ["O", 0.3255, 0.457, 0.0723], ["Mg", 0.4263, 0.2149, 0.075], ["Mg", 0.7885, 0.9396, 0.963], ["O", 0.2233, 0.6156, 0.899], ["O", 0.8547, 0.7286, 0.6121], ["Mg", 0.1366, 0.637, 0.7104], ["Mg", 0.5631, 0.8618, 0.7719], ["Hf", 0.0707, 0.4031, 0.4856], ["Mg", 0.0704, 0.1555, 0.6288], ["Mg", 0.2398, 0.9948, 0.0561], ["Mg", 0.6838, 0.7029, 0.5949], ["O", 0.5767, 0.1431, 0.1801], ["Hf", 0.7912, 0.817, 0.2245], ["Hf", 0.3629, 0.407, 0.6538], ["Mg", 0.2413, 0.3763, 0.2006], ["Mg", 0.143, 0.1299, 0.3167], ["O", 0.2315, 0.9723, 0.8837], ["O", 0.0833, 0.2205, 0.4573], ["O", 0.2275, 0.0923, 0.6784], ["O", 0.7354, 0.1184, 0.9245], ["O", 0.924, 0.8487, 0.0949], ["Hf", 0.2773, 0.6499, 0.0824], ["O", 0.6539, 0.5332, 0.9688], ["O", 0.385, 0.0118, 0.1498], ["O", 0.553, 0.3456, 0.6938], ["Mg", 0.0467, 0.5518, 0.9589], ["O", 0.8804, 0.135, 0.2751], ["Hf", 0.7685, 0.3992, 0.0101], ["O", 0.9637, 0.435, 0.3315], ["O", 0.7422, 0.9775, 0.129], ["Hf", 0.5533, 0.9784, 0.0919], ["O", 0.5606, 0.3221, 0.9893], ["O", 0.7161, 0.5136, 0.6292], ["O", 0.0559, 0.9722, 0.2956], ["Mg", 0.7722, 0.3402, 0.6514], ["Mg", 0.8564, 0.1129, 0.7732], ["Hf", 0.9294, 0.294, 0.2268], ["Hf", 0.5411, 0.6637, 0.2815], ["O", 0.3883, 0.2728, 0.2491], ["O", 0.9972, 0.5531, 0.7887], ["O", 0.3857, 0.2531, 0.5403], ["Mg", 0.6033, 0.9096, 0.4316], ["O", 0.7466, 0.363, 0.8318], ["Mg", 0.5953, 0.3144, 0.2629], ["Mg", 0.3822, 0.6734, 0.8386], ["O", 0.0502, 0.581, 0.5376], ["O", 0.6184, 0.6825, 0.7829], ["Mg", 0.4129, 0.79, 0.5887], ["Mg", 0.3514, 0.8648, 0.2656], ["O", 0.1028, 0.6147, 0.1242], ["O", 0.1053, 0.2581, 0.1856], ["Mg", 0.5006, 0.4857, 0.0661], ["Hf", 0.6132, 0.5034, 0.7885], ["O", 0.0635, 0.0415, 0.0329], ["O", 0.2335, 0.8253, 0.1252], ["O", 0.9218, 0.7108, 0.2901], ["O", 0.9238, 0.0526, 0.6123], ["O", 0.1811, 0.3956, 0.6394], ["Mg", 0.0427, 0.3818, 0.7631], ["O", 0.5873, 0.8482, 0.5959], ["Hf", 0.9417, 0.8735, 0.6654], ["O", 0.4842, 0.0961, 0.9486], ["Mg", 0.9595, 0.565, 0.2102], ["O", 0.2813, 0.0338, 0.3632], ["O", 0.7117, 0.1765, 0.679], ["Mg", 0.612, 0.4843, 0.4772], ["O", 0.6213, 0.8779, 0.9458], ["O", 0.4346, 0.4896, 0.498], ["O", 0.5154, 0.0636, 0.4524], ["Mg", 0.9146, 0.009, 0.4232], ["O", 0.9363, 0.3747, 0.612], ["Mg", 0.1664, 0.9055, 0.4305], ["O", 0.4299, 0.5109, 0.7954], ["O", 0.0151, 0.2031, 0.8042], ["Hf", 0.5621, 0.1936, 0.5668], ["O", 0.0141, 0.8765, 0.5046], ["Mg", 0.074, 0.7898, 0.2058], ["O", 0.4878, 0.108, 0.7236], ["O", 0.2238, 0.4482, 0.3733], ["O", 0.5516, 0.4861, 0.2408], ["O", 0.4208, 0.7486, 0.4146], ["O", 0.7484, 0.327, 0.1783], ["Mg", 0.8999, 0.5598, 0.6448], ["Hf", 0.6013, 0.2058, 0.846], ["Mg", 0.4303, 0.1045, 0.298], ["Hf", 0.2834, 0.6248, 0.4295], ["O", 0.6256, 0.3118, 0.4421], ["Hf", 0.3282, 0.1209, 0.8266], ["O", 0.0876, 0.8135, 0.7506], ["O", 0.2609, 0.1838, 0.9968], ["Mg", 0.0589, 0.9157, 0.9065], ["O", 0.1628, 0.74, 0.3641], ["O", 0.1113, 0.3877, 0.9317], ["Mg", 0.6184, 0.7049, 0.9812], ["Mg", 0.2417, 0.899, 0.7232], ["Hf", 0.0772, 0.2172, 0.9791], ["O", 0.9055, 0.2487, 0.0461], ["O", 0.9008, 0.4988, 0.061], ["Mg", 0.9918, 0.7155, 0.4476], ["O", 0.7722, 0.909, 0.3764], ["O", 0.4484, 0.6659, 0.0106]]}, "structure_after_r2scan": {"lattice_angstrom": [[11.049, -0.009, -0.126], [-0.009, 11.644, 0.185], [-0.126, 0.185, 10.739]], "sites_fractional": [["O", 0.8932, 0.9429, 0.8308], ["Mg", 0.744, 0.1497, 0.1329], ["Mg", 0.3939, 0.389, 0.3762], ["O", 0.647, 0.6491, 0.4281], ["Mg", 0.2808, 0.4345, 0.8997], ["O", 0.4041, 0.8194, 0.7749], ["Mg", 0.9475, 0.0088, 0.1671], ["Mg", 0.3342, 0.0846, 0.5446], ["O", 0.6835, 0.6817, 0.1593], ["O", 0.3546, 0.6487, 0.2392], ["O", 0.2872, 0.6733, 0.6191], ["O", 0.5784, 0.8523, 0.2491], ["O", 0.3491, 0.2944, 0.8238], ["O", 0.2895, 0.9255, 0.5746], ["O", 0.3221, 0.4639, 0.0718], ["Mg", 0.4292, 0.2214, 0.0645], ["Mg", 0.7877, 0.9407, 0.966], ["O", 0.225, 0.608, 0.8838], ["O", 0.8626, 0.7227, 0.6081], ["Mg", 0.1347, 0.6397, 0.7158], ["Mg", 0.571, 0.8487, 0.7799], ["Hf", 0.0742, 0.4152, 0.4768], ["Mg", 0.0565, 0.166, 0.6212], ["Mg", 0.2376, 0.9951, 0.0588], ["Mg", 0.684, 0.701, 0.5991], ["O", 0.5712, 0.1316, 0.1808], ["Hf", 0.7833, 0.814, 0.2258], ["Hf", 0.3694, 0.3781, 0.6522], ["Mg", 0.2345, 0.3736, 0.1918], ["Mg", 0.1356, 0.1399, 0.3181], ["O", 0.223, 0.9793, 0.8758], ["O", 0.0538, 0.2414, 0.4372], ["O", 0.2236, 0.1401, 0.6686], ["O", 0.7339, 0.1118, 0.9252], ["O", 0.9229, 0.8502, 0.0903], ["Hf", 0.2723, 0.6485, 0.0658], ["O", 0.6477, 0.5211, 0.9745], ["O", 0.3863, 0.9738, 0.1664], ["O", 0.5578, 0.3385, 0.6947], ["Mg", 0.0417, 0.5379, 0.9581], ["O", 0.8707, 0.1302, 0.2829], ["Hf", 0.7675, 0.3895, 0.0137], ["O", 0.9539, 0.4401, 0.3291], ["O", 0.7488, 0.9792, 0.1363], ["Hf", 0.5542, 0.9759, 0.095], ["O", 0.569, 0.3122, 0.992], ["O", 0.714, 0.5136, 0.6285], ["O", 0.0568, 0.9876, 0.3045], ["Mg", 0.7682, 0.3425, 0.6408], ["Mg", 0.8567, 0.1065, 0.7716], ["Hf", 0.9278, 0.2874, 0.2493], ["Hf", 0.5413, 0.6685, 0.2838], ["O", 0.3977, 0.2776, 0.2392], ["O", 0.9988, 0.5471, 0.7824], ["O", 0.3995, 0.2619, 0.516], ["Mg", 0.6174, 0.9155, 0.4311], ["O", 0.7497, 0.3623, 0.8303], ["Mg", 0.592, 0.3086, 0.2676], ["Mg", 0.3887, 0.6605, 0.8135], ["O", 0.0769, 0.5899, 0.5174], ["O", 0.6156, 0.6714, 0.7831], ["Mg", 0.4152, 0.8111, 0.586], ["Mg", 0.3285, 0.8275, 0.2577], ["O", 0.0982, 0.6101, 0.1198], ["O", 0.1005, 0.2617, 0.1844], ["Mg", 0.4971, 0.4888, 0.0764], ["Hf", 0.6117, 0.4949, 0.7881], ["O", 0.0552, 0.0448, 0.0338], ["O", 0.2136, 0.8186, 0.0932], ["O", 0.923, 0.7089, 0.2869], ["O", 0.9275, 0.0471, 0.6085], ["O", 0.1865, 0.3988, 0.6408], ["Mg", 0.04, 0.3819, 0.7606], ["O", 0.5979, 0.8492, 0.5997], ["Hf", 0.9403, 0.8684, 0.6684], ["O", 0.4814, 0.0914, 0.9497], ["Mg", 0.9453, 0.5654, 0.2057], ["O", 0.276, 0.0653, 0.3752], ["O", 0.7168, 0.1788, 0.6781], ["Mg", 0.6103, 0.4875, 0.4696], ["O", 0.626, 0.8675, 0.9561], ["O", 0.4258, 0.4984, 0.5099], ["O", 0.5329, 0.0664, 0.4448], ["Mg", 0.9184, 0.0074, 0.4251], ["O", 0.9348, 0.3893, 0.6028], ["Mg", 0.1754, 0.9219, 0.4341], ["O", 0.4276, 0.5004, 0.7856], ["O", 0.0043, 0.2096, 0.8011], ["Hf", 0.5712, 0.1923, 0.5573], ["O", 0.0297, 0.8734, 0.5158], ["Mg", 0.068, 0.7745, 0.1927], ["O", 0.4789, 0.1174, 0.712], ["O", 0.2257, 0.4546, 0.3633], ["O", 0.5371, 0.4821, 0.2684], ["O", 0.42, 0.7536, 0.4152], ["O", 0.7461, 0.3218, 0.1912], ["Mg", 0.8939, 0.557, 0.6401], ["Hf", 0.5999, 0.2032, 0.8446], ["Mg", 0.4239, 0.1031, 0.2957], ["Hf", 0.2764, 0.6302, 0.4413], ["O", 0.6442, 0.3198, 0.4505], ["Hf", 0.3204, 0.1213, 0.8248], ["O", 0.0814, 0.8056, 0.7682], ["O", 0.2574, 0.1708, 0.0062], ["Mg", 0.0522, 0.9054, 0.9262], ["O", 0.1782, 0.7639, 0.3545], ["O", 0.1145, 0.3809, 0.9337], ["Mg", 0.6213, 0.6925, 0.9815], ["Mg", 0.2436, 0.8768, 0.7392], ["Hf", 0.0699, 0.2156, 0.9848], ["O", 0.9006, 0.2497, 0.0552], ["O", 0.8951, 0.4953, 0.0535], ["Mg", 0.9924, 0.7266, 0.4499], ["O", 0.7888, 0.8959, 0.3858], ["O", 0.4491, 0.6565, 0.0067]]}, "run_times": ["r²SCAN and HSE06 on the channel's crystal in our DFT code (8 atoms): 8 s on 16 vCPUs (Intel Xeon).", "melt, quench and vibrations of the glass with PET-MAD, 6 runs (115 atoms): 2,476 to 5,601 s each on 4 vCPUs (AMD EPYC).", "r²SCAN relaxation of the glass in our DFT code, 6 runs (115 atoms): 113 to 581 s each on 16 vCPUs (AMD EPYC, Intel Xeon).", "levels of the glass in our DFT code, once with HSE06 and twice with dielectric-dependent PBE0, 6 runs (115 atoms): 352 to 670 s each on 16 vCPUs (AMD EPYC, Intel Xeon).", "melt and quench of the insulator on the channel with PET-MAD, 10 runs (288 atoms): 747 to 1,734 s each on 16 vCPUs (AMD EPYC, Intel Xeon).", "r²SCAN relaxation of the stack in our DFT code, 10 runs (384 atoms): 267 to 905 s each on 16 vCPUs (Intel Xeon)."]}